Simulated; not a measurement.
{"formula": "La2CuAl2", "space_group": "C2/m", "property": "optical response and colour of a metal", "method": {"name": "r²SCAN", "program": "dft", "known_error": "In our tests on 21 metals, its reflectance near 633 nm missed the measured one by 4 percentage points in the median, but by 19 to 28 in copper, TiN and AuAl₂, and in an earlier test by 38 in VN."}, "notes": ["The spectrum is that of independent particles, without local fields or spin–orbit coupling. The free electrons' damping isn't calculated, but taken as 0.1 eV. The transitions between bands are smeared by 0.1 eV, and their lifetimes, which would smooth peaks and dips, are left out.", "A reflectance is a flat surface's at normal incidence, and the colour is that of its mirror reflection in daylight. They and ε are means over polarisations. The film is free-standing and has that mean ε, and the sunlight is AM1.5G. The sphere is far smaller than the wavelength, and a value for a range is a mean over photon energy.", "r²SCAN puts the filled d bands of Cu too high, so any transitions from them begin too low, in a true metal by some tenths of an eV. r²SCAN misplaces the f levels of La, so the transitions from or to them are unreliable.", "The lowest plasmon is taken as the first energy at which ε₁ rises through zero with an ε₂ under 2, or under 5 if that zero is sharp. The strongest peak of energy loss can lie far higher. Over 8 eV ε₁ often grazes zero, so the plasmon can be many eV wide, and another zero could have counted. Its energy hasn't been tested against measurement."], "structure": {"cell": {"a": 10.675, "b": 4.7, "c": 10.303, "beta": 112.85}, "sites": [["La", "4i", 0.0826, 0, 0.3792], ["La", "4i", 0.3294, 0, 0.8159], ["Cu", "4i", 0.3595, 0, 0.137], ["Al", "4i", 0.1033, 0, 0.9539], ["Al", "4i", 0.3848, 0, 0.3876]], "relaxed_in": "r²SCAN", "starting_structure": "a calculated one from the Alexandria database"}, "values": {"unscreened_plasma_energy_of_free_electrons_eV": 2.75, "least_unscreened_plasma_energy_over_polarisations_eV": 2.24, "polarisation_of_plasmon_and_onset": "in the direction in which the crystal conducts best", "lowest_plasmon_eV": 12.26, "interband_onset_eV": null, "reflectance_percent": {"450 nm": 60, "550 nm": 60, "633 nm": 59, "650 nm": 60}, "permittivity_at_633_nm": {"ε1": -3.3, "ε2": 24}, "interband_ε2": {"0.5 eV": 72, "0.75 eV": 48, "1 eV": 41, "1.25 eV": 32, "1.5 eV": 26, "2 eV": 23, "3 eV": 11, "5 eV": 6.7}, "plasmonic_quality_−ε1/ε2_at_633_nm": 0.14, "colour_CIELAB": {"L*": 82, "a*": -1, "b*": 0, "C*": 1}, "sunlight_absorbed_by_an_opaque_piece_percent": 39, "daylight_through_a_10_nm_film_percent": 20, "width_of_hyperbolic_range_eV": 0.0, "absorption_of_a_small_sphere_in_water_um2_per_um3": {"400 to 700 nm": 16, "700 to 1350 nm": 4.7}, "mean_interband_ε2_from_800_to_2500_nm": 41}, "ground_state": {"method": "r²SCAN", "program": "dft", "energy_above_hull_meV_per_atom": 49, "magnetic_order": "none"}, "notes_on_the_results": {"notes": ["The free electrons' plasma energy is 2.75 eV (3.0 nearly perpendicular to the ab plane, 2.9 at 5° from a and 2.2 along b). The plasmon is given for light polarised in the direction in which the crystal conducts best. That polarisation's ε₁ first rises through zero at 0.82 eV, but with an ε₂ of 43 that is too damped to count as a plasmon. The lowest zero that is sharp, or has little loss, is the plasmon at 12.26 eV.", "For light polarised in the direction in which the crystal conducts best, the ε₂ of the transitions between bands is already over 1 at 0.3 eV, the lowest energy that is looked at, so no onset is given. A clear window, in which it stays under 1 just above the plasmon, is looked for only where the plasmon lies under 5 eV.", "At 633 nm, by axis, ε is −6.4 + 21i nearly perpendicular to the bc plane, −5.2 + 26i at 4° from c and 1.8 + 24i along b. Depending on the polarisation, the reflectance runs from 56 to 63%, a contrast of 7 points.", "The absorption of a small sphere of it in water has no strong, clear peak between 0.5 and 5 eV, but rises to 73 μm² per μm³ by 5 eV. The sphere's plasmon needs ε₁ near −3.5 and a small ε₂.", "From 0.60 eV to 2.07 eV, ε₁ is negative for one polarisation and positive for another, and that is the widest of several such stretches. But to count as hyperbolic it has to be larger in size than ε₂ in both, and no such range is 0.05 eV wide. Within that stretch it comes nearest at 1.28 eV, where ε is −12 + 29i at 45° from a and 7.5 + 28i along b."]}, "run_times": {"this_property": ["r²SCAN single point with independent-particle optics (10 atoms, 240 k-points, 120-point k-mesh for the optics, 163 bands, k·p interpolation between the k-points): 2.1 min on 4 vCPUs (AMD EPYC)."]}}